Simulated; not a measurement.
{"step": "Mo(CH3)F4* → MoF4* + CH3*", "face": "Mo(110)", "about": "Part of a network of reactions for the thermal atomic layer deposition of Mo on itself. The slab was cut from the crystal at rev-vdW-DF2's lattice (a = 3.149 Å), and is 6.7 Å thick, with its lowest 50% of atoms held. In rev-vdW-DF2's tests of this slab with Cl, CO and an adatom, a finer k-mesh than the energies' moved an energy of adsorption by up to 0.03 eV (1.5%), a wider cell (where the site was the same) by 0.02 eV (0.8%), and more held layers by 0.02 eV (0.9%), where the percentages are of those energies' mean size. ", "method": "Plane-wave PAW DFT in our DFT code. rev-vdW-DF2 made the structures and vibrations, from starts that learned potentials proposed, and r²SCAN+rVV10, optB88-vdW and RPBE are single points on those structures. optB88-vdW is close kin to rev-vdW-DF2, so their agreement shows little, and RPBE has no dispersion, so it binds large fragments too weakly. A star marks what is adsorbed. Each fragment is alone in its cell on a clean face, where a film that grows is crowded and rough. Energies are electronic, with no zero-point energy unless they say so. The slab is Mo64, with its lowest 32 atoms held, in a cell of 1.12 nm² by 25 Å, with a dipole correction. Its k-mesh is 2×2 shifted for structures and 3×3 for energies, which are extrapolated from a Gaussian smearing of 0.2 eV. Each energy had a search for lower electronic states. rev-vdW-DF2's also tested for a magnet, and the other methods have spin only where it found one. Wavenumbers are with the slab held still, so by the reduced mass the stretch of a bond to one of its atoms is too low, by up to about half where that atom is much the lighter. Reactants and products are each at their lowest found, and apart, from runs that aren't among those timed here. Atoms count as bonded within 1.22 times the sum of their covalent radii plus 0.1 Å, and hollows of different stacking aren't told apart.", "search": "The learned potential PET-MAD began 18 scans and 40 guesses with the bonds half made, and refined the lowest, which it also tried at 24 other places. Another learned potential climbed from 32 copies of the lowest tops. DFT tried 4 of the lowest paths, and a lower one may exist. Moves between sites and conformers are taken to be faster than the step. One calculator jumped between all these structures, which is the likely cause of any warning on its trajectory's energy.", "known_errors": ["Against 15 barriers of small molecules on Ru, Rh, Ir and NiAl, derived from measurements (three are those of functionals that match molecular beams, one of them RPBE), the mean absolute error was 0.41 eV (46% of the mean size) in rev-vdW-DF2, 0.50 (55%) in r²SCAN+rVV10, 0.35 (39%) in optB88-vdW and 0.16 (18%) in RPBE. On average rev-vdW-DF2 put the 7 from the gas 0.56 eV (77%) too low, the 5 splittings on the surface 0.29 eV (31%) too low and the 3 recombinations 0.28 eV (22%) too high. In rev-vdW-DF2, 29 differences between them of over 0.2 eV (0.87 on average) were 58% off, and 86% had the right sign. So rev-vdW-DF2 missed our pass mark (0.2 eV and 25%, with differences under 50% off and 85% right in sign). RPBE met it. Trends between faces are barely tested. No measured case had a halogen, a precursor or a large ligand, or was on Mo or a silicide.", "In all 26 whole reactions that were checked against tabulated enthalpies (of metal halides, carbonyls and RuO₄), all four methods put the way from the gaseous precursor to the film too far uphill, by a mean 1.6 to 1.9 eV a molecule (47% to 57% of the mean size). Their spread doesn't show this error, and how it's shared among the steps is unknown.", "A random 162 steps were searched again on PET-MAD alone, about three times as hard and from another seed. In rev-vdW-DF2 its top was over 0.1 eV lower (about 14% of a typical barrier) in 24, and that much higher in 11. Only 10 of the lower ones were converged saddles that lead to the products, and those were at most 0.5 eV lower.", "As a test of the program alone, VASP made r²SCAN+rVV10 single points on the same structures for 1099 steps of smaller fragments without spin. Its barriers differed from our DFT code's by a mean 0.004 eV (0.6% of their mean size), and by at most 0.03."], "outcome": "The top is a saddle that was converged on DFT's forces, with a negative curvature along its mode. DFT relaxations from its two sides gave the structures before and after it. Those could stop at 0.05 eV/Å, so either may be a shelf and no true minimum.", "top_above_the_reactants_eV": {"r²SCAN+rVV10": 0.62, "optB88-vdW": 0.61, "RPBE": 0.78}, "reaction_energy_eV": {"rev-vdW-DF2": -0.88, "r²SCAN+rVV10": -0.96, "optB88-vdW": -0.85, "RPBE": -0.69, "range": "0.27 eV, 32% of their mean size (0.11 eV without RPBE)", "signs": "agree"}, "rates": {"about": "By transition-state theory, at kT/h over the highest in free energy of the top and the two sides, with no tunnelling, diffusion or count of equivalent paths. Where two fragments meet, a constant is per site, and is to be multiplied by both coverages. The adsorbate's atoms vibrate harmonically on a rigid slab, with imaginary modes and those under 50 cm⁻¹ raised to that, which understates the entropy of what is loosely bound.", "°C": [200, 300, 400], "forward": {"rev-vdW-DF2_zero_point_change_to_the_top_eV": -0.05, "rev-vdW-DF2_prefactor_over_the_top_at_300_°C_per_s": "9.5e+12", "log10_rate_constant_per_s": {"rev-vdW-DF2": [6.6, 7.8, 8.6], "r²SCAN+rVV10": [6.8, 8.0, 8.8], "optB88-vdW": [6.9, 8.0, 8.8], "RPBE": [5.1, 6.5, 7.5], "range": [1.8, 1.5, 1.3], "range_without_RPBE": [0.3, 0.2, 0.2]}}, "backward": {"rev-vdW-DF2_zero_point_change_to_the_top_eV": -0.01, "rev-vdW-DF2_prefactor_over_the_top_at_300_°C_per_s": "1.4e+13", "log10_rate_constant_per_s": {"rev-vdW-DF2": [-3.0, -0.1, 1.9], "r²SCAN+rVV10": [-3.5, -0.6, 1.5], "optB88-vdW": [-2.3, 0.4, 2.4], "RPBE": [-2.5, 0.3, 2.3], "range": [1.2, 1.0, 0.9], "range_without_RPBE": [1.2, 1.0, 0.9]}}}, "in_rev-vdW-DF2": {"apart": {"Mo(CH3)F4*": "Mo to 4 Mo; C to 1 Mo; H to 1 Mo; F to 1 Mo (×3)", "MoF4*": "Mo to 4 Mo; F to 1 Mo (×4)", "CH3*": "C to 3 Mo"}, "along_the_path": {"before": {"eV_against_the_top_on_the_structures_mesh": -0.09, "parting_Mo1–C2_Å": 2.12, "bonded": "Mo to 3 Mo; C to 1 Mo; H to 1 Mo; F to 1 Mo; F to 2 Mo (×2)"}, "top": {"eV_against_the_top_on_the_structures_mesh": 0.0, "parting_Mo1–C2_Å": 2.27, "bonded": "Mo to 3 Mo; C to 1 Mo; F to 1 Mo; F to 2 Mo (×2)"}, "after": {"eV_against_the_top_on_the_structures_mesh": -0.4, "parting_Mo1–C2_Å": 3.4, "bonded": "Mo to 4 Mo; C to 3 Mo; F to 1 Mo; F to 2 Mo (×2)"}}, "at_the_top": {"bonds_to_the_slab_Å": {"Mo1–Mo(s)": [2.47, 2.57, 2.77], "C2–Mo(s)": [2.42], "F6–Mo(s)": [2.17], "F8–Mo(s)": [2.27, 2.28], "F9–Mo(s)": [2.22, 2.25]}, "own_bonds_Å": {"Mo1–C2": 2.27, "C2–H3": 1.1, "C2–H4": 1.14, "C2–H5": 1.11, "Mo1–F6": 2.0, "Mo1–F7": 1.93, "Mo1–F8": 2.23, "Mo1–F9": 2.27}, "bader_charge_e": -1.65, "bader_charges_e": {"Mo1": 1.48, "C2": -0.46, "H3": 0.02, "H4": -0.05, "H5": 0.09, "F6": -0.67, "F7": -0.63, "F8": -0.72, "F9": -0.71}, "work_function_eV": {"clean": 4.84, "with_it": 5.41}, "d_band_centre_of_the_bonded_atoms_when_clean_eV": -0.21, "largest_move_of_a_slab_atom_Å": 0.13, "wavenumbers_cm-1": "130i 60 108 117 126 142 167 180 204 219 229 255 272 287 342 351 420 459 488 574 676 1134 1298 1398 2519 2907 2970", "structure_Å": "Mo1 0.00 0.00 2.05; C2 2.21 -0.40 2.34; H3 2.70 0.56 2.58; H4 2.98 -1.13 1.92; H5 2.02 -0.94 3.28; F6 0.53 1.92 2.27; F7 -0.23 -0.53 3.90; F8 -2.15 0.54 1.87; F9 -1.05 -2.00 1.82; Mo(s) -1.49 -0.67 0.07; Mo(s) 0.34 1.93 0.10; Mo(s) 1.34 -0.69 0.09; Mo(s) -2.44 1.87 0.06; Mo(s) -0.51 -3.26 0.07"}}, "run_times": ["a search for a fragment's poses with the learned potential PET-MAD (73 atoms): 606 s on 16 vCPUs (Intel Xeon).", "a search for a step's saddles with the learned potential PET-MAD (73 atoms): 888 s on 16 vCPUs (AMD EPYC).", "rev-vdW-DF2 search for a saddle and its ends in our DFT code, with the learned potential PET-MAD choosing the steps, 2 runs (73 atoms): 1,330 to 1,691 s each on 16 vCPUs (AMD EPYC, Intel Xeon).", "rev-vdW-DF2 relaxation of a slab in our DFT code (64 atoms): 29 s on 16 vCPUs (AMD EPYC).", "rev-vdW-DF2 single point on a slab in our DFT code, with a search for lower electronic states, 3 runs (64 to 73 atoms): 20 to 504 s each on 16 vCPUs (AMD EPYC).", "r²SCAN+rVV10 single point on a slab in our DFT code, with a search for lower electronic states, 2 runs (64 to 73 atoms): 166 to 536 s each on 16 vCPUs (AMD EPYC, Intel Xeon).", "optB88-vdW single point on a slab in our DFT code, with a search for lower electronic states, 2 runs (64 to 73 atoms): 41 to 57 s each on 16 vCPUs (AMD EPYC).", "RPBE single point on a slab in our DFT code, with a search for lower electronic states, 2 runs (64 to 73 atoms): 45 to 69 s each on 16 vCPUs (AMD EPYC).", "searches for saddles and their ends with a learned potential, and not DFT (73 atoms): 32 s on one shared H100.", "rev-vdW-DF2 force constants of an adsorbate by finite differences in our DFT code, 2 runs (73 atoms): 467 to 509 s each on 16 vCPUs (AMD EPYC, Intel Xeon)."]}